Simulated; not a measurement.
{"formula": "ScRuGa", "space_group": "Imma", "property": "surface energy and work function", "of": {"face": "(1 1 0)", "termination": "half a plane of RuGa, with Sc at 0.94 Å beneath it as cut"}, "method": {"name": "r²SCAN on a slab", "program": "dft", "known_error": "In our r²SCAN tests on four faces of Fe and Ni, work functions were 0.25 to 1.0 eV too low, and Fe's mean surface energy matched measurement; other magnets' are untested."}, "notes": ["The slab was started in the crystal's magnetic order, and no other was tried at the face.", "The surface stress is rough: in our test on one face of a metal, it went from 0.8 to 1.9 N/m with the mesh and the thickness.", "The moments are sizes, for each element's outermost atoms, however deep those lie. Each is within a sphere whose radius is about 0.4 of its atom's shortest bond, so a change in that bond at the face changes the value by that alone.", "The cut leaves half of one plane on each side, and a face that ends in a whole plane can have very different values.", "The slab is bare and stoichiometric. A learned potential (PET-OMat) chose its cut and starting positions, from which r²SCAN relaxed it. A reconstruction may have been missed, and no other thickness was tried."], "caution": "The crystal's structure or ground state is in some doubt; see the notes after the results.", "structure": {"cell": {"a": 5.212, "b": 5.469, "c": 6.896}, "sites": [["Sc", "4e", 0, 0.25, 0.6395], ["Ru", "4a", 0, 0, 0], ["Ga", "4c", 0.25, 0.25, 0.25]], "relaxed_in": "r²SCAN", "starting_structure": "a calculated one from the Alexandria database", "slab": {"atoms": 36, "thickness_A": 11.3, "surface_cell": {"a": 5.11, "b": 10.23, "gamma": 84.8}}}, "values": {"surface_energy_J_per_m2": 1.68, "work_function_eV": 3.93, "tensile_surface_stress_averaged_over_directions_N_per_m": 1.6, "outer_atoms_move_out_from_slab_middle_A": {"Ga": 0.05, "Ru": -0.34}, "moment_within_spheres_of_topmost_atoms_μB": {"Ru": 0.18}, "their_moment_within_spheres_in_the_crystal_μB": {"Ru": 0.31}}, "ground_state": {"method": "r²SCAN", "program": "dft", "energy_above_hull_meV_per_atom": 37, "magnetic_order": "antiferromagnetic", "kind_of_order_is_decided_in_this_method": false}, "notes_on_the_results": {"notes": ["The cut breaks 19.2 Sc–Ga (2.99 to 3.12 Å), 19.2 Sc–Ru (2.84 to 3.10 Å), 7.7 Ru–Ga (2.56 Å), 7.7 Sc–Sc (3.02 to 3.34 Å), 3.8 Ga–Ga (2.61 Å) and 3.8 Ru–Ru (2.73 Å) bonds per nm², for the two new faces together.", "Another cut of this face gives 1.73 J/m², as the mean of its two sides.", "The remaining notes are on the crystal's structure and ground state.", "The crystal lies 37 meV per atom above another structure of this formula, one built by analogy with a form of ScRuSi, in space group P-62m.", "The magnetic order is undecided, since the lowest states are too close to rank with confidence. DFT often gives a metal weak moments that the real one lacks, so this one's may not be real.", "The ground state leaves out spin–orbit coupling, which is strong on Ru, and can change or remove the moments, and with them the order and any gap."]}, "run_times": {"this_property": ["The learned potential PET-OMat, first guess at the structure, which DFT may not use (12 atoms): 8 s on 4 vCPUs (Intel Xeon).", "The learned potential PET-OMat, screening and relaxations of candidate slabs, 3 runs (at most 96 atoms): from 53 s (1 face) to 3.3 min (12 faces) on 16 vCPUs, summing to 5.4 min.", "r²SCAN relaxation in a fixed cell, 6 runs (spin-polarised, cell with vacuum): from 2.7 min (24 atoms, 64 k-points, 5 steps) to 23 min (72 atoms, 20 k-points, 6 steps) on 16 vCPUs (Intel Xeon), summing to 65 min.", "r²SCAN single point, 10 runs (spin-polarised): from 38 s (12 atoms, 968 k-points) to 11 min (48 atoms, 66 k-points, cell with vacuum) on 16 vCPUs (Intel Xeon), summing to 52 min.", "r²SCAN single point (72 atoms, 42 k-points, spin-polarised, cell with vacuum): 11 min on 32 vCPUs (Intel Xeon).", "Together these used 39 vCPU-hours.", "These runs were for 6 cuts of its faces together."]}}